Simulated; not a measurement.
{"formula": "Y2Cu", "space_group": "C2/m", "property": "electric field gradients and quadrupole couplings", "method": {"name": "r²SCAN", "program": "dft", "known_error": "In our tests on 74 crystals, none a known magnet or with a U, 83 quadrupole couplings lay typically 10% from the measured ones, but small ones can be far off, and in four salts with nearly degenerate d orbitals Fe's Mössbauer splittings were mostly 1.6 to 3 times too large."}, "notes": ["The gradients are for atoms at rest. Vzz is the tensor's principal value of largest size. A coupling is the size of eQVzz/h, for the isotope's tabulated quadrupole moment Q (Stone, IAEA, INDC(NDS)-0833, 2021). A site's number counts its element's sites in the structure's order.", "The gradients are those of the magnetic state, whose order, uneven filling of the orbitals or slight distortion can give a site a gradient or an asymmetry that the structure's symmetry forbids. Where it makes a site's atoms differ, the largest is given. An NQR line leaves out the hyperfine field of that order, which would split it.", "The remaining notes are on the crystal's structure and ground state.", "r²SCAN can give a metal moments that are too large, or that the real one lacks, and can choose the wrong order."], "caution": "Some of these results are doubtful; see the notes after them.", "values": {"sites": {"Y1": {"Vzz_1e21_V_per_m2": 3.02, "asymmetry": 0.26}, "Y2": {"Vzz_1e21_V_per_m2": -1.52, "asymmetry": 0.13}, "Cu": {"Vzz_1e21_V_per_m2": -4.68, "asymmetry": 0.41, "Vzz_axis": "at 28° to its shortest bond (to Cu)", "isotope": "63Cu", "quadrupole_coupling_size_MHz": 24.9, "highest_NQR_line_MHz": 12.8}}}, "structure": {"cell": {"a": 12.645, "b": 3.667, "c": 8.202, "beta": 126.05}, "sites": [["Y", "4i", 0.0912, 0, 0.3853], ["Y", "4i", 0.3387, 0, 0.93], ["Cu", "4i", 0.3811, 0, 0.3243]], "relaxed_in": "r²SCAN", "starting_structure": "a calculated one from the Alexandria database"}, "ground_state": {"method": "r²SCAN", "program": "dft", "energy_above_hull_meV_per_atom": 21, "magnetic_order": "ferromagnetic", "kind_of_order_is_decided_in_this_method": false}, "notes_on_the_results": {"notes": ["By Löwdin's projections, Cu's d orbitals hold 9.69 electrons, and dxy + dx²−y² − (dxz + dyz)/2 − dz² is 0.00, with z along the axis of Vzz. These counts move charge from anions to cations, so they compare only between sites with like neighbours, and to about 0.03 electron. A positive imbalance makes Vzz more positive, but uneven p orbitals, which aren't counted, often outweigh it.", "At Y1 and Y2, a coarser mesh of k-points may change the gradient by up to a quarter, or by 0.04 × 10²¹ V/m² where it is small.", "The remaining notes are on the crystal's structure and ground state.", "Another structure of this formula, one built by analogy with a form of Y₂Au, in space group Pnma, lies 18 meV per atom below the crystal.", "The magnetic order is undecided, since a rougher run with opposed spins, which are slight within the atomic spheres, ended near or below parallel spins and wasn't followed up."]}, "run_times": {"this_property": ["r²SCAN single point with electric field gradients, 2 runs (6 atoms, spin-polarised): 48 s (1,344 k-points) and 1.7 min (2,700 k-points) on 16 vCPUs (AMD EPYC).", "r²SCAN single point (6 atoms, 648 k-points, spin-polarised): 62 s on 16 vCPUs (Intel Xeon).", "Together these used 56 vCPU-minutes."]}}